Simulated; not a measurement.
{"formula": "Y3Co2Sn7", "space_group": "Cmmm", "property": "electric field gradients and quadrupole couplings", "method": {"name": "r²SCAN", "program": "dft", "known_error": "In our tests on 74 crystals, 83 quadrupole couplings of various elements lay typically 10% from the measured ones, and within 25% four times in five, though small ones can be far off."}, "notes": ["The gradients are for atoms at rest. Vzz is the tensor's principal value of largest size. A coupling is the size of eQVzz/h, for the isotope's tabulated quadrupole moment Q (Stone, IAEA, INDC(NDS)-0833, 2021). A site's number counts its element's sites in the structure's order.", "Spin–orbit coupling is left out, which can move the gradients at and beside Sn. In our tests it moved some heavy elements' by next to nothing, and Bi's in Bi₂Se₃ by over half.", "The remaining notes are on the crystal's structure and ground state.", "r²SCAN puts the magnetic metals Cr, Fe and Co too low in energy beside many of their compounds, so one that has been made can seem unstable, most of all where that element is among its competing phases."], "caution": "Some of these results are doubtful; see the notes after them.", "values": {"sites": {"Y1": {"Vzz_1e21_V_per_m2": -1.22, "asymmetry": 0.79}, "Y2": {"Vzz_1e21_V_per_m2": -0.84, "asymmetry": 0.64}, "Co": {"Vzz_1e21_V_per_m2": -0.86, "asymmetry": 1.0, "isotope": "59Co", "quadrupole_coupling_size_MHz": 8.78, "highest_NQR_line_MHz": 1.68}, "Sn1": {"Vzz_1e21_V_per_m2": 14.3, "asymmetry": 0.09}, "Sn2": {"Vzz_1e21_V_per_m2": 11.7, "asymmetry": 0.28}, "Sn3": {"Vzz_1e21_V_per_m2": 20.1, "asymmetry": 0.69}, "Sn4": {"Vzz_1e21_V_per_m2": 23.5, "asymmetry": 0.47}}}, "structure": {"cell": {"a": 4.545, "b": 27.072, "c": 4.476}, "sites": [["Y", "2a", 0, 0, 0], ["Y", "4j", 0, 0.3153, 0.5], ["Co", "4i", 0, 0.1282, 0], ["Sn", "2c", 0.5, 0, 0.5], ["Sn", "4i", 0, 0.2178, 0], ["Sn", "4i", 0, 0.4085, 0], ["Sn", "4j", 0, 0.09, 0.5]], "relaxed_in": "r²SCAN", "starting_structure": "a calculated one from the Alexandria database"}, "ground_state": {"method": "r²SCAN", "program": "dft", "energy_above_hull_meV_per_atom": 66, "magnetic_order": "none"}, "notes_on_the_results": {"notes": ["By Löwdin's projections, Co's d orbitals hold 8.14 electrons, and dxy + dx²−y² − (dxz + dyz)/2 − dz² is −0.05, with z along the axis of Vzz. These counts move charge from anions to cations, so they compare only between sites with like neighbours, and to about 0.03 electron. A positive imbalance makes Vzz more positive, but uneven p orbitals, which aren't counted, often outweigh it.", "At Y1, Y2, Sn1, Sn2, Sn3 and Sn4, a coarser mesh of k-points may change the gradient by up to a quarter, or by 0.04 × 10²¹ V/m² where it is small.", "Where the asymmetry is near 1, Vzz's sign and axis say little."]}, "run_times": {"this_property": ["r²SCAN single point with electric field gradients, 2 runs (12 atoms): 14 s (324 k-points) and 24 s (672 k-points) on 16 vCPUs (Intel Xeon).", "r²SCAN single point (12 atoms, 324 k-points): 33 s on 16 vCPUs (Intel Xeon).", "Together these used 19 vCPU-minutes."]}}